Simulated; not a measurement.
{"formula": "Sr(ClO3)2", "space_group": "Fdd2", "property": "band gap under pressure", "method": {"name": "r²SCAN, from cells of slightly less and more volume with the shape and atoms relaxed, at 0 K", "program": "dft", "known_error": "In our tests of r²SCAN on nine mostly stiff crystals without moments, the gap's dE/d ln V was on average 1.0 eV from the measured one and its dE/dP 7 meV per GPa, though a soft crystal's error per GPa can be many times that."}, "notes": ["The remaining notes are on the crystal's structure and ground state.", "The gap in r²SCAN is typically 20 to 30% too narrow, by our tests."], "caution": "Some of these results are doubtful; see the notes after them.", "structure": {"cell": {"a": 11.528, "b": 12.619, "c": 7.466}, "sites": [["Sr", "8a", 0, 0, 0], ["Cl", "16b", 0.0533, 0.2309, 0.6862], ["O", "16b", 0.0116, 0.368, 0.231], ["O", "16b", 0.0407, 0.1927, 0.1297], ["O", "16b", 0.1224, 0.2088, 0.5243]], "relaxed_in": "r²SCAN", "starting_structure": "a calculated one from the Materials Project"}, "values": {"gap_slope_with_pressure_meV_per_GPa": -1.2, "gap_slope_with_log_volume_eV": 0.05, "least_direct_gap_slope_with_log_volume_eV": 0.08, "hydrostatic_bulk_modulus_GPa": 41.8}, "ground_state": {"method": "r²SCAN", "program": "dft", "energy_above_hull_meV_per_atom": 115, "band_gap_eV": 5.83, "magnetic_order": "none"}, "notes_on_the_results": {"notes": ["With 2% less and more volume (steps of 0.02 in ln V), and the shape and atoms relaxed, the pressure changes by +0.88 and −0.79 GPa, which is a bulk modulus of 41.8 GPa. Each 1% of volume changes a by 0.28%, b by 0.26% and c by 0.46%.", "The r²SCAN gap changes by −1 meV when squeezed and by +1 meV when stretched, so dE/d ln V is 0.05 eV and dE/dP is −1.2 meV per GPa.", "The least direct gap changes by −5 meV when squeezed and by −1 meV when stretched, so its dE/d ln V is 0.08 eV and its dE/dP is −2.0 meV per GPa. The two sides differ, so that slope is rough.", "Its elastic constants didn't settle whether the structure is mechanically stable, and these results are for it with its symmetry kept.", "A slope of under 1 eV in the volume is within the method's error, so even its sign is unsure."]}, "run_times": {"this_property": ["r²SCAN relaxation in a fixed cell, 6 runs (18 atoms, 189 k-points): from 14 s (2 steps) to 30 s (7 steps) on 16 vCPUs (AMD EPYC), summing to 2.4 min.", "r²SCAN single point with band energies, 3 runs (18 atoms, 32 k-points, bands at 40 k-points): 13 to 14 s each on 4 vCPUs (AMD EPYC), summing to 40 s.", "Together these used 40 vCPU-minutes."]}}